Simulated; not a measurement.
{"formula": "LaRu2Zn2B", "space_group": "P4/mmm", "property": "Bader charges", "method": {"name": "r²SCAN, with Bader's analysis of the density", "program": "our DFT code", "known_error": "In our tests on over 100 crystals, our DFT code's and VASP's mean charges of an element differed by 0.01 e in the median, and by about 0.3 e at most, in perchlorates, where our DFT code's match a calculation with all the electrons."}, "notes": ["A Bader charge is not an oxidation state: in a salt it's usually smaller, and in an alloy it also counts how the atoms share the space.", "Our own script averages the atoms' charges, and gives any maximum of the density on a bond between two like atoms of a non-metal or metalloid to those atoms.", "Electrons between the atoms, as in an electride, count as an atom's unless the density has a maximum there."], "values": {"mean_charges_e": {"La": 1.57, "Ru": -0.43, "Zn": -0.13, "B": -0.46}, "mean_basin_volumes_Å3": {"La": 21.5, "Ru": 17.9, "Zn": 15.8, "B": 9.2}}, "structure": {"cell": {"a": 4.203, "c": 5.55}, "sites": [["La", "1a", 0, 0, 0], ["Ru", "2e", 0, 0.5, 0.5], ["Zn", "2h", 0.5, 0.5, 0.2355], ["B", "1b", 0, 0, 0.5]], "relaxed_in": "r²SCAN", "starting_structure": "a calculated one, made by putting other elements into a structure from the Materials Project or the Crystallography Open Database and relaxing it with the learned potential PET-OMat"}, "ground_state": {"method": "r²SCAN", "program": "our DFT code", "energy_above_hull_meV_per_atom": 0, "magnetic_order": "none"}, "run_times": {"this_property": ["Our DFT code, r²SCAN single point with Bader charges (6 atoms, 864 k-points): 23 s on 4 vCPUs (AMD EPYC)."]}}